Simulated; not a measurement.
{"formula": "Eu4MgTi3O12", "space_group": "P-1", "property": "plasma frequency and Fermi velocity", "method": {"name": "r²SCAN", "program": "The DFT code and BoltzTraP2 26.3.1", "known_error": "In our tests on 28 metals, its plasma frequencies missed the measured ones by 13% in the median and were mostly too high, most of all in the magnets Fe and FeSn, at 1.7 and 2.6 times the measured."}, "notes": ["BoltzTraP2 interpolated the bands from 1156 irreducible k-points. The sums over the Fermi surface are at 300 K, without spin–orbit coupling. The plasma frequency is Drude's, unscreened. All electrons are taken to have one mean free path λ, which isn't calculated. Correlations that make electrons heavier are left out.", "r²SCAN puts europium's filled 4f states too high, so the real crystal may be a semiconductor, with no Fermi surface.", "These are the figures of the magnetic order that is given, and can change much with that order.", "The remaining notes are on the crystal's structure and ground state.", "r²SCAN can make the volume of a compound of divalent Eu 5% too small. It also binds trivalent Eu too weakly, by about 0.6 eV for each Eu atom beyond its usual error, in our test against measurement.", "r²SCAN can choose the wrong magnetic order in a metal."], "caution": "The crystal's structure or ground state is in some doubt; see the notes after the results.", "values": {"plasma_frequency_eV": 0.41, "rms_fermi_velocity_1e5_m_per_s": 0.23, "resistivity_times_mean_free_path_1e-16_ohm_m2": 72.0, "lowest_plasma_frequency_eV": 0.25, "highest_plasma_frequency_eV": 0.54, "resistivity_times_mean_free_path_along_best_axis_1e-16_ohm_m2": 42.7, "resistivity_times_mean_free_path_along_worst_axis_1e-16_ohm_m2": 173, "spin_polarisation_of_current_percent": 100}, "structure": {"cell": {"a": 5.469, "b": 5.529, "c": 7.772, "alpha": 89.98, "beta": 89.94, "gamma": 89.91}, "sites": [["Eu", "2i", 0.0083, 0.5402, 0.7593], ["Eu", "2i", 0.4954, 0.0342, 0.7586], ["Mg", "1a", 0, 0, 0], ["Ti", "1b", 0, 0, 0.5], ["Ti", "1e", 0.5, 0.5, 0], ["Ti", "1h", 0.5, 0.5, 0.5], ["O", "2i", 0.0719, 0.0167, 0.2604], ["O", "2i", 0.2177, 0.2981, 0.9643], ["O", "2i", 0.2157, 0.2886, 0.5394], ["O", "2i", 0.2883, 0.7847, 0.5386], ["O", "2i", 0.2984, 0.783, 0.9638], ["O", "2i", 0.428, 0.5151, 0.2541]], "relaxed_in": "r²SCAN", "starting_structure": "a guess, made by putting other elements into another crystal's structure, and relaxing or resizing it with learned potentials"}, "ground_state": {"method": "r²SCAN", "program": "dft", "energy_above_hull_meV_per_atom": 0, "magnetic_order": "ferromagnetic", "kind_of_order_is_decided_in_this_method": false}, "notes_on_the_results": {"notes": ["The plasma frequency is 0.54 eV along a, 0.38 at 6° from b and 0.25 at 7° from the normal to the ab plane, with a root mean square of 0.41.", "The resistivity times λ is 42.7 × 10⁻¹⁶ Ω m² along a, 80.3 at 5° from b and 173 at 5° from the normal to the ab plane, with a harmonic mean of 72.0.", "The mean plasma frequency is 0.41 eV for the majority spin and 0.00 eV for the minority spin, which add in squares. In these sums the two spins have 1.41 and 0.00 states per eV and atom. With one relaxation time, the current's spin polarisation is 100%, in favour of the majority spin.", "The remaining notes are on the crystal's structure and ground state.", "Its Eu has a moment of about 6 μB, which marks it as trivalent, or nearly so. The real trivalent ion has no moment in its ground state, since its orbital moment, which is left out here, cancels its spin. r²SCAN also puts its one empty majority-spin 4f level at or just above the Fermi level, which closes any real gap or makes it far too narrow.", "The magnetic order is undecided, since the lowest states are too close to rank with confidence.", "r²SCAN puts europium's filled 4f states too high, which often closes a gap, and then makes its magnetic order unreliable. In that functional the crystal's electrons nearly fill whole bands, so the real one may well be a semiconductor."]}, "run_times": {"this_property": ["r²SCAN single point with band energies, 8 runs (20 atoms, 378 k-points, spin-polarised): from 65 s (bands at 385 k-points) to 3.0 min (bands at 320 k-points) on 16 vCPUs, summing to 12 min.", "BoltzTraP2, band interpolation and Boltzmann transport, 3 runs (20 atoms, 11 bands): from 4 s (148 irreducible k-points) to 6 s (1,156 irreducible k-points) on 4 vCPUs (AMD EPYC), summing to 14 s.", "Together these used 3.3 vCPU-hours."]}}